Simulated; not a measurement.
{"material": "Al₀.₅Ga₀.₅N/In₀.₁₂₅Al₀.₁₂₅Ga₀.₇₅N on GaN(0001)", "family": "junctions of wurtzite nitrides and oxides", "design": {"substrate": "GaN", "face": "0001", "first": "Al0.5Ga0.5N", "second": "In0.125Al0.125Ga0.75N"}, "junction": "Al₀.₅Ga₀.₅N/In₀.₁₂₅Al₀.₁₂₅Ga₀.₇₅N on GaN(0001)", "substrate": "GaN", "face": "0001", "method": "VASP 6.6.1, with our DFT code for larger cells. Each layer is strained to the substrate's lattice and relaxed in r²SCAN+rVV10. Its band edges are HSE06's, plus the shift that spin–orbit coupling gives the valence edge in r²SCAN. A superlattice of the two, relaxed in r²SCAN, lines them up. An alloy's conduction edge is the centre of its lowest unfolded valley. For both layers, our DFT code then relaxed the small cell and several random ones of 256 atoms in r²SCAN+rVV10, under the same strain, and calculated their levels in HSE06. The random cells' mean edges take the place of the small cell's. They are lined up with that cell by the mean potential at their atoms. The two programs' energies are matched at the small cell's highest filled and lowest empty levels, and our DFT code's unfolded weights are scaled to match VASP's in the small cell. The superlattice, the spin–orbit shift and the structures that are shown are the small cell's.", "check_against_measurements": {"summary": "Against ten measured wurtzite junctions, all with GaN or ZnO as one side, changes in the barrier for holes were worse than predicting none. That comes from ScAlN on GaN, which missed a second-hand value (Jin et al., 2020, as quoted by Lonergan et al., 2026) by 0.79 eV. Our DFT code gives the same barrier within 0.01, and the cause is unchecked. Scandium was left out of these rules after that was seen. The other nine missed by 0.07 on average, where their measured barriers average only 0.11 and none is over 0.25, so they miss the bar too. Of four barriers for electrons, two came out at about half the measured value, and one at over twice it. Larger barriers are unchecked, and the gaps weren't scored.", "properties": {"barrier for electrons": {"bar": "missed, with only four measured junctions against the six needed, which were 0.18 eV off on barriers that average 0.33", "least_change_taken_as_resolved": "0.35 eV"}, "barrier for holes": {"bar": "missed, with an error in a change of 0.25 eV, or 0.09 without one junction with scandium, where predicting no change has 0.17 and the bar is half of that", "least_change_taken_as_resolved": "0.35 eV"}}, "failed": {"barrier for holes, counting one junction with scandium, which was then left out of the family": "an error in a change of 0.25 eV, against a bar of 0.09 and 0.17 for predicting no change"}}, "limits": "The atoms are at rest and the interfaces abrupt. Each layer is taken as coherent and uniform, whether or not it could be grown so. This method's gaps are mostly too small, by up to about 0.3 eV in cubic III–V compounds, 0.5 in cubic II–VI ones and 0.9 in ZnO, so it can close a narrow gap that is really open. On this polar face the layers' polarisation gives them fields. The barriers are the steps at the interfaces, without those. The random cells' standard errors are only from the scatter between them, and their edges aren't known to have converged with their size. The line-up is the mean over two cuts of the alloy's cell, of which the first is shown. The check against measurements was made without the larger cells, so it doesn't test that step.", "definition": "A barrier is the step in energy that a carrier meets in passing from the first layer into the second, as the mean of the superlattice's two interfaces. For electrons it is the second layer's conduction edge less the first's, and for holes the first layer's valence edge less the second's.", "barriers_eV": {"HSE06": {"electrons": -0.778, "holes": -0.334}, "HSE06 with spin–orbit coupling": {"electrons": -0.778, "holes": -0.334}}, "alignment_as_calculated": "of type I, with both carriers in the second layer, though its smaller barrier is near enough to zero for the method's error to change the type", "fields_along_0001_in_the_superlattices_layers_MV_per_cm": [2.5, -3.1], "first_layer": {"material": "Al0.5Ga0.5N", "cell": "one special quasirandom structure of 32 atoms, and 6 random cells of 256 for its edges", "unstrained_a_by_Vegards_law_A": 3.142, "mean_strain_in_plane_percent": 1.27, "strain_along_growth_axis_percent": -0.5, "mean_tensile_stress_in_plane_GPa": 6.0, "mean_bond_lengths_A": {"Al–N": 1.906, "Ga–N": 1.957}, "band_gap_eV": {"HSE06": 4.101, "HSE06 with spin–orbit coupling": 4.102}, "standard_errors_of_the_random_cells_mean_eV": {"valence_edge": 0.003, "conduction_edge": 0.002, "gap": 0.003}, "small_cells_HSE06_valleys_above_its_own_conduction_edge_eV": {"Γ": [0.0], "U": [1.61, 1.62, 1.62], "K": [2.23], "M": [2.25, 2.27, 2.3]}, "small_cells_r2SCAN_splitting_of_top_two_valence_bands_by_strain_and_its_low_symmetry_eV": 0.084, "small_cells_own_highest_level_above_the_valence_edge_eV": -0.021, "structure_before_relaxing": {"cell_A": [[6.364, 0.0, 0.0], [-3.182, 5.511, 0.0], [0.0, 0.0, 10.075]], "symbols": ["Al", "N", "Al", "N", "Ga", "N", "Ga", "N", "Al", "N", "Al", "N", "Ga", "N", "Ga", "N", "Al", "N", "Ga", "N", "Al", "N", "Ga", "N", "Ga", "N", "Al", "N", "Ga", "N", "Al", "N"], "positions_A": [[0.0, 1.837, 1.259], [0.0, 1.837, 3.149], [1.591, 0.919, 3.778], [1.591, 0.919, 0.63], [0.0, 1.837, 6.297], [0.0, 1.837, 8.186], [1.591, 0.919, 8.816], [1.591, 0.919, 5.667], [-1.591, 4.593, 1.259], [-1.591, 4.593, 3.149], [0.0, 3.674, 3.778], [0.0, 3.674, 0.63], [-1.591, 4.593, 6.297], [-1.591, 4.593, 8.186], [0.0, 3.674, 8.816], [0.0, 3.674, 5.667], [3.182, 1.837, 1.259], [3.182, 1.837, 3.149], [4.773, 0.919, 3.778], [4.773, 0.919, 0.63], [3.182, 1.837, 6.297], [3.182, 1.837, 8.186], [4.773, 0.919, 8.816], [4.773, 0.919, 5.667], [1.591, 4.593, 1.259], [1.591, 4.593, 3.149], [3.182, 3.674, 3.778], [3.182, 3.674, 0.63], [1.591, 4.593, 6.297], [1.591, 4.593, 8.186], [3.182, 3.674, 8.816], [3.182, 3.674, 5.667]]}, "structure_after_relaxing": {"cell_A": [[6.364, 0.0, 0.0], [-3.182, 5.511, 0.0], [0.0, 0.0, 10.101]], "symbols": ["Al", "N", "Al", "N", "Ga", "N", "Ga", "N", "Al", "N", "Al", "N", "Ga", "N", "Ga", "N", "Al", "N", "Ga", "N", "Al", "N", "Ga", "N", "Ga", "N", "Al", "N", "Ga", "N", "Al", "N"], "positions_A": [[0.003, 1.836, 1.266], [0.034, 1.854, 3.161], [1.595, 0.919, 3.743], [1.593, 0.917, 0.713], [0.009, 1.838, 6.275], [0.005, 1.837, 8.224], [1.597, 0.92, 8.846], [1.63, 0.937, 5.647], [-1.597, 4.591, 1.264], [-1.597, 4.592, 3.171], [-0.006, 3.673, 3.743], [-0.037, 3.654, 0.701], [-1.593, 4.594, 6.276], [-1.627, 4.577, 8.237], [-0.005, 3.676, 8.846], [-0.002, 3.676, 5.636], [3.18, 1.844, 1.257], [3.146, 1.862, 3.148], [4.768, 0.926, 3.761], [4.771, 0.96, 0.695], [3.174, 1.842, 6.285], [3.175, 1.879, 8.19], [4.765, 0.925, 8.831], [4.736, 0.938, 5.715], [1.6, 4.587, 1.256], [1.596, 4.553, 3.208], [3.188, 3.669, 3.759], [3.223, 3.651, 0.635], [1.595, 4.584, 6.285], [1.625, 4.571, 8.251], [3.185, 3.668, 8.833], [3.185, 3.631, 5.653]]}}, "second_layer": {"material": "In0.125Al0.125Ga0.75N", "cell": "one special quasirandom structure of 32 atoms, and 6 random cells of 256 for its edges", "unstrained_a_by_Vegards_law_A": 3.217, "mean_strain_in_plane_percent": -1.09, "strain_along_growth_axis_percent": 0.68, "mean_tensile_stress_in_plane_GPa": -4.8, "mean_bond_lengths_A": {"Al–N": 1.897, "Ga–N": 1.946, "In–N": 2.09}, "band_gap_eV": {"HSE06": 2.989, "HSE06 with spin–orbit coupling": 2.99}, "standard_errors_of_the_random_cells_mean_eV": {"valence_edge": 0.007, "conduction_edge": 0.002, "gap": 0.008}, "small_cells_HSE06_valleys_above_its_own_conduction_edge_eV": {"Γ": [0.0], "U": [2.18, 2.21, 2.2], "K": [3.02], "M": [3.27, 3.26, 3.31]}, "small_cells_r2SCAN_splitting_of_top_two_valence_bands_by_strain_and_its_low_symmetry_eV": 0.035, "small_cells_own_highest_level_above_the_valence_edge_eV": 0.068, "structure_before_relaxing": {"cell_A": [[6.364, 0.0, 0.0], [-3.182, 5.511, 0.0], [0.0, 0.0, 10.511]], "symbols": ["In", "N", "Al", "N", "Ga", "N", "Ga", "N", "Al", "N", "Ga", "N", "Ga", "N", "Ga", "N", "Ga", "N", "Ga", "N", "Ga", "N", "In", "N", "Ga", "N", "Ga", "N", "Ga", "N", "Ga", "N"], "positions_A": [[0.0, 1.837, 1.314], [0.0, 1.837, 3.285], [1.591, 0.919, 3.942], [1.591, 0.919, 0.657], [0.0, 1.837, 6.569], [0.0, 1.837, 8.54], [1.591, 0.919, 9.197], [1.591, 0.919, 5.912], [-1.591, 4.593, 1.314], [-1.591, 4.593, 3.285], [0.0, 3.674, 3.942], [0.0, 3.674, 0.657], [-1.591, 4.593, 6.569], [-1.591, 4.593, 8.54], [0.0, 3.674, 9.197], [0.0, 3.674, 5.912], [3.182, 1.837, 1.314], [3.182, 1.837, 3.285], [4.773, 0.919, 3.942], [4.773, 0.919, 0.657], [3.182, 1.837, 6.569], [3.182, 1.837, 8.54], [4.773, 0.919, 9.197], [4.773, 0.919, 5.912], [1.591, 4.593, 1.314], [1.591, 4.593, 3.285], [3.182, 3.674, 3.942], [3.182, 3.674, 0.657], [1.591, 4.593, 6.569], [1.591, 4.593, 8.54], [3.182, 3.674, 9.197], [3.182, 3.674, 5.912]]}, "structure_after_relaxing": {"cell_A": [[6.364, 0.0, 0.0], [-3.182, 5.511, 0.0], [0.0, 0.0, 10.513]], "symbols": ["In", "N", "Al", "N", "Ga", "N", "Ga", "N", "Al", "N", "Ga", "N", "Ga", "N", "Ga", "N", "Ga", "N", "Ga", "N", "Ga", "N", "In", "N", "Ga", "N", "Ga", "N", "Ga", "N", "Ga", "N"], "positions_A": [[0.032, 1.855, 1.386], [0.032, 1.817, 3.498], [1.598, 0.896, 3.974], [1.685, 0.83, 0.604], [0.026, 1.839, 6.524], [0.102, 1.893, 8.477], [1.607, 0.919, 9.166], [1.603, 0.894, 5.861], [-1.58, 4.604, 1.295], [-1.59, 4.639, 3.227], [-0.02, 3.696, 3.978], [-0.034, 3.801, 0.609], [-1.596, 4.592, 6.568], [-1.6, 4.589, 8.524], [0.007, 3.686, 9.165], [-0.01, 3.688, 5.917], [3.159, 1.836, 1.359], [3.131, 1.817, 3.328], [4.75, 0.907, 3.985], [4.682, 0.872, 0.774], [3.162, 1.849, 6.531], [3.086, 1.905, 8.462], [4.765, 0.918, 9.189], [4.767, 0.911, 5.944], [1.579, 4.578, 1.347], [1.581, 4.582, 3.306], [3.193, 3.681, 3.924], [3.215, 3.692, 0.686], [1.601, 4.569, 6.544], [1.605, 4.478, 8.474], [3.179, 3.67, 9.205], [3.196, 3.68, 5.873]]}}, "superlattice_before_relaxing": {"cell_A": [[6.364, 0.0, 0.0], [-3.182, 5.511, 0.0], [0.0, 0.0, 30.921]], "symbols": ["Al", "N", "Al", "N", "Ga", "N", "Ga", "N", "Al", "N", "Al", "N", "Ga", "N", "Ga", "N", "Al", "N", "Ga", "N", "Al", "N", "Ga", "N", "Ga", "N", "Al", "N", "Ga", "N", "Al", "N", "Al", "N", "Al", "N", "Al", "N", "Al", "N", "Al", "N", "Ga", "N", "Ga", "N", "Al", "N", "In", "N", "Al", "N", "Ga", "N", "Ga", "N", "Al", "N", "Ga", "N", "Ga", "N", "Ga", "N", "Ga", "N", "Ga", "N", "Ga", "N", "In", "N", "Ga", "N", "Ga", "N", "Ga", "N", "Ga", "N", "In", "N", "Al", "N", "Al", "N", "Ga", "N", "Ga", "N", "Ga", "N", "Ga", "N", "Ga", "N"], "positions_A": [[0.003, 1.836, 1.266], [0.034, 1.854, 3.161], [1.595, 0.919, 3.743], [1.593, 0.917, 0.713], [0.009, 1.838, 6.275], [0.005, 1.837, 8.224], [1.597, 0.92, 8.846], [1.63, 0.937, 5.647], [-1.597, 4.591, 1.264], [-1.597, 4.592, 3.171], [-0.006, 3.673, 3.743], [-0.037, 3.654, 0.701], [-1.593, 4.594, 6.276], [-1.627, 4.577, 8.237], [-0.005, 3.676, 8.846], [-0.002, 3.676, 5.636], [3.18, 1.844, 1.257], [3.146, 1.862, 3.148], [4.768, 0.926, 3.761], [4.771, 0.96, 0.695], [3.174, 1.842, 6.285], [3.175, 1.879, 8.19], [4.765, 0.925, 8.831], [4.736, 0.938, 5.715], [1.6, 4.587, 1.256], [1.596, 4.553, 3.208], [3.188, 3.669, 3.759], [3.223, 3.651, 0.635], [1.595, 4.584, 6.285], [1.625, 4.571, 8.251], [3.185, 3.668, 8.833], [3.185, 3.631, 5.653], [0.003, 1.836, 11.366], [0.034, 1.854, 13.262], [1.595, 0.919, 13.844], [1.593, 0.917, 10.814], [-1.597, 4.591, 11.365], [-1.597, 4.592, 13.272], [-0.006, 3.673, 13.844], [-0.037, 3.654, 10.802], [3.18, 1.844, 11.358], [3.146, 1.862, 13.249], [4.768, 0.926, 13.862], [4.771, 0.96, 10.796], [1.6, 4.587, 11.357], [1.596, 4.553, 13.309], [3.188, 3.669, 13.86], [3.223, 3.651, 10.735], [0.032, 1.855, 16.537], [0.032, 1.817, 18.649], [1.598, 0.896, 19.125], [1.685, 0.83, 15.755], [0.026, 1.839, 21.676], [0.102, 1.893, 23.628], [1.607, 0.919, 24.318], [1.603, 0.894, 21.012], [-1.58, 4.604, 16.446], [-1.59, 4.639, 18.378], [-0.02, 3.696, 19.129], [-0.034, 3.801, 15.76], [-1.596, 4.592, 21.72], [-1.6, 4.589, 23.675], [0.007, 3.686, 24.316], [-0.01, 3.688, 21.068], [3.159, 1.836, 16.51], [3.131, 1.817, 18.48], [4.75, 0.907, 19.136], [4.682, 0.872, 15.926], [3.162, 1.849, 21.682], [3.086, 1.905, 23.613], [4.765, 0.918, 24.34], [4.767, 0.911, 21.096], [1.579, 4.578, 16.498], [1.581, 4.582, 18.457], [3.193, 3.681, 19.075], [3.215, 3.692, 15.838], [1.601, 4.569, 21.695], [1.605, 4.478, 23.625], [3.179, 3.67, 24.356], [3.196, 3.68, 21.025], [0.032, 1.855, 27.051], [0.032, 1.817, 29.163], [1.598, 0.896, 29.638], [1.685, 0.83, 26.268], [-1.58, 4.604, 26.959], [-1.59, 4.639, 28.892], [-0.02, 3.696, 29.642], [-0.034, 3.801, 26.274], [3.159, 1.836, 27.023], [3.131, 1.817, 28.993], [4.75, 0.907, 29.65], [4.682, 0.872, 26.439], [1.579, 4.578, 27.012], [1.581, 4.582, 28.97], [3.193, 3.681, 29.589], [3.215, 3.692, 26.351]]}, "superlattice_after_relaxing": {"cell_A": [[6.364, 0.0, 0.0], [-3.182, 5.511, 0.0], [0.0, 0.0, 30.921]], "symbols": ["Al", "N", "Al", "N", "Ga", "N", "Ga", "N", "Al", "N", "Al", "N", "Ga", "N", "Ga", "N", "Al", "N", "Ga", "N", "Al", "N", "Ga", "N", "Ga", "N", "Al", "N", "Ga", "N", "Al", "N", "Al", "N", "Al", "N", "Al", "N", "Al", "N", "Al", "N", "Ga", "N", "Ga", "N", "Al", "N", "In", "N", "Al", "N", "Ga", "N", "Ga", "N", "Al", "N", "Ga", "N", "Ga", "N", "Ga", "N", "Ga", "N", "Ga", "N", "Ga", "N", "In", "N", "Ga", "N", "Ga", "N", "Ga", "N", "Ga", "N", "In", "N", "Al", "N", "Al", "N", "Ga", "N", "Ga", "N", "Ga", "N", "Ga", "N", "Ga", "N"], "positions_A": [[0.007, 1.828, 1.228], [0.037, 1.852, 3.134], [1.592, 0.919, 3.746], [1.601, 0.898, 0.645], [0.007, 1.836, 6.284], [0.003, 1.837, 8.231], [1.596, 0.92, 8.862], [1.628, 0.937, 5.646], [-1.595, 4.595, 1.27], [-1.598, 4.593, 3.17], [-0.008, 3.667, 3.744], [-0.044, 3.664, 0.685], [-1.595, 4.592, 6.282], [-1.627, 4.577, 8.242], [-0.006, 3.675, 8.861], [-0.004, 3.672, 5.634], [3.172, 1.832, 1.244], [3.14, 1.858, 3.135], [4.768, 0.927, 3.755], [4.762, 0.949, 0.682], [3.173, 1.84, 6.291], [3.175, 1.878, 8.195], [4.764, 0.926, 8.852], [4.735, 0.938, 5.709], [1.594, 4.586, 1.262], [1.593, 4.55, 3.207], [3.186, 3.665, 3.759], [3.225, 3.654, 0.653], [1.593, 4.583, 6.292], [1.623, 4.572, 8.258], [3.185, 3.667, 8.845], [3.183, 3.629, 5.651], [0.004, 1.839, 11.404], [0.035, 1.862, 13.308], [1.606, 0.908, 13.871], [1.591, 0.919, 10.832], [-1.601, 4.588, 11.382], [-1.603, 4.589, 13.28], [-0.012, 3.695, 13.885], [-0.038, 3.653, 10.817], [3.177, 1.85, 11.382], [3.143, 1.874, 13.274], [4.755, 0.921, 13.88], [4.772, 0.961, 10.819], [1.602, 4.583, 11.382], [1.6, 4.548, 13.331], [3.191, 3.676, 13.912], [3.221, 3.65, 10.742], [0.015, 1.844, 16.503], [0.033, 1.819, 18.627], [1.602, 0.902, 19.104], [1.681, 0.826, 15.752], [0.028, 1.843, 21.665], [0.103, 1.893, 23.629], [1.609, 0.918, 24.31], [1.605, 0.9, 21.001], [-1.582, 4.607, 16.451], [-1.589, 4.643, 18.38], [-0.013, 3.7, 19.102], [-0.043, 3.8, 15.768], [-1.594, 4.595, 21.702], [-1.597, 4.589, 23.67], [0.009, 3.687, 24.31], [-0.006, 3.69, 21.054], [3.167, 1.83, 16.474], [3.141, 1.815, 18.458], [4.756, 0.913, 19.126], [4.677, 0.873, 15.808], [3.164, 1.852, 21.671], [3.089, 1.905, 23.613], [4.767, 0.918, 24.34], [4.77, 0.915, 21.094], [1.579, 4.591, 16.458], [1.585, 4.596, 18.432], [3.192, 3.683, 19.05], [3.22, 3.694, 15.831], [1.603, 4.571, 21.682], [1.607, 4.479, 23.623], [3.182, 3.671, 24.35], [3.196, 3.681, 21.012], [0.039, 1.855, 27.052], [0.036, 1.815, 29.174], [1.598, 0.896, 29.658], [1.687, 0.827, 26.272], [-1.579, 4.604, 26.964], [-1.592, 4.64, 28.909], [-0.021, 3.693, 29.654], [-0.033, 3.801, 26.281], [3.159, 1.834, 27.026], [3.126, 1.816, 29.004], [4.748, 0.908, 29.644], [4.685, 0.871, 26.45], [1.583, 4.576, 27.015], [1.582, 4.577, 28.987], [3.193, 3.677, 29.609], [3.218, 3.691, 26.358]]}, "run_times": ["r²SCAN+rVV10 relaxation of the 32-atom cell in our DFT code, 2 runs (32 atoms): 19 to 22 s each on 16 vCPUs (AMD EPYC).", "HSE06 levels of the 32-atom cell in our DFT code, 2 runs (32 atoms): 26 to 30 s each on 16 vCPUs (AMD EPYC, Intel Xeon).", "r²SCAN+rVV10 relaxation of a random cell of 256 atoms in our DFT code, 12 runs (256 atoms): 132 to 238 s each on 32 vCPUs (AMD EPYC, Intel Xeon).", "HSE06 levels of a random cell of 256 atoms in our DFT code, 12 runs (256 atoms): 12 to 24 s each on one H200."]}